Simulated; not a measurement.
{"material": "amorphous B₃₅C₂₈N₂₅H₁₂ at 3.049 g/cm³", "family": "covalent amorphous films", "design": {"base": "B", "second": "H", "second_percent": 12, "third": "C", "third_percent": 28, "fourth": "N", "fourth_percent": 25, "packing": 96}, "nominal_atomic_percent": {"B": 35.0, "C": 28.0, "H": 12.0, "N": 25.0}, "method": "Learned potentials (NEPs) cooled 6 melts of about 108 atoms (starting temperature 4000 K) at 8.8 to 140 K/ps, at the design's density. Of several coolings of each, the amorphous one of lowest energy was annealed by the learned potential PET-MAD. The amorphous ones were 6 from NEP89. r²SCAN+rVV10 then relaxed each glass's atoms at 0 K. Springs hindered gas molecules from forming while it was hot, and where there is Si they also hinder any O from bonding to C or H. The density is an input. So fast a quench leaves far more dangling bonds than a real film has, and the composition may really crystallise or unmix. VASP then calculated the cells in r²SCAN+rVV10 at one k-point, without spin. A cell counts as relaxed if no force is over 0.15 eV/Å. A learned potential proposes how the ions follow a strain or a field, and directions in which it slides are pinned. That can leave one cell's modulus a fifth too high. The moduli are Voigt's averages, an upper bound. Neighbours are counted within 0.4 Å of the sum of their covalent radii but not across four-membered rings, and their means are over the atoms other than hydrogen. The mean bond length averages each kind of bond's median, and leaves out bonds to hydrogen. The formation energy is from the elements' crystals and molecules, whose runs had their own cutoff and k-meshes, with no correction. The electrons' responses are plain r²SCAN's. The spectrum is of independent electrons on a finer mesh, with the empty bands raised by HSE06's shift. The index is at 633 nm, from ε∞ in a finite field, with that spectrum's dispersion. A defect's absorption can pull a cell's index below √ε∞.", "check_against_measurements": {"summary": "Against measurements on deposited films, at their measured densities, this method's mean error, and its root-mean-square error in a change, were: Young's modulus 15% high and 31% (9 cases, and 4 with no value); index 31% high and 76% (10 cases, and 7 with no value); dielectric constant κ 4% low and 23% (13 cases, and 1 with no value). Over amorphous materials of all sorts, they were 1% high and 2% for 50 bond lengths, and 1% high and 13% for 53 coordination numbers. The index did no better than predicting no change. No formation energy or thermal conductivity was compared.", "properties": {"Young's modulus": {"bar": "missed, with an error in a change of 31%, against a bar of 22% and 143% for predicting no change", "least_change_taken_as_resolved": "37%"}, "dielectric constant κ": {"bar": "missed, with an error in a change of 23%, against a bar of 15% and 40% for predicting no change", "least_change_taken_as_resolved": "27%"}, "mean bond length": {"bar": "missed, with an error in a change of 2.7% among films, against a bar of 2% and 22% for predicting no change", "least_change_taken_as_resolved": "4%"}, "mean coordination number": {"bar": "missed, with an error in a change of 13% (15% among films), against a bar of 10% and 69% for predicting no change", "least_change_taken_as_resolved": "17%"}}, "failed": {"refractive index": "an error in a change of 76%, against a bar of 3.5% and 18% for predicting no change"}}, "density_g_per_cm3": {"mean": 3.049, "standard_error": 0.0, "cells": 6}, "youngs_modulus_gpa": {"mean": 541.182, "standard_error": 7.558, "cells": 4}, "refractive_index": {"mean": 2.661, "standard_error": 0.138, "cells": 2}, "mean_coordination": {"mean": 3.892, "standard_error": 0.029, "cells": 6}, "mean_bond_length_angstrom": {"mean": 1.545, "standard_error": 0.003, "cells": 6}, "formation_energy_ev_per_atom": {"mean": -0.131, "standard_error": 0.008, "cells": 6}, "pressure_gpa": {"mean": 26.625, "standard_error": 1.152, "cells": 6}, "reuss_lower_bound_on_youngs_modulus_gpa": 530.516, "neighbours": {"B": {"B": {"number": 0.456, "median_distance_angstrom": 1.821}, "C": {"number": 1.162, "median_distance_angstrom": 1.585}, "H": {"number": 0.105, "median_distance_angstrom": 1.295}, "N": {"number": 2.263, "median_distance_angstrom": 1.518}}, "C": {"B": {"number": 1.456, "median_distance_angstrom": 1.585}, "C": {"number": 1.912, "median_distance_angstrom": 1.511}, "H": {"number": 0.203, "median_distance_angstrom": 1.08}, "N": {"number": 0.335, "median_distance_angstrom": 1.462}}, "H": {"B": {"number": 0.308, "median_distance_angstrom": 1.295}, "C": {"number": 0.474, "median_distance_angstrom": 1.08}, "N": {"number": 0.372, "median_distance_angstrom": 1.021}}, "N": {"B": {"number": 3.185, "median_distance_angstrom": 1.518}, "C": {"number": 0.377, "median_distance_angstrom": 1.462}, "H": {"number": 0.179, "median_distance_angstrom": 1.021}}}, "notes_on_the_results": {"remarks": ["Cell 2 gave no response to a field. Its gap in r²SCAN is under 0.25 eV, which is too narrow for a finite field.", "Cell 3 gave no elastic constants. The learned potential, which proposes the ions' moves, kept sliding into other minima.", "Cell 3 gave no response to a field. Its ε∞ was very uneven or far too large, as a level in the gap can make it, and is left out.", "Cell 4 gave no ions' response. The learned potential, which proposes the ions' moves, kept sliding into other minima.", "Cell 6 gave no elastic constants. The learned potential, which proposes the ions' moves, kept sliding into other minima.", "HSE06's highest filled and lowest empty levels at Γ, which may be a defect's, lie 2.51, 0.64, 1.83, 1.69 eV apart in the cells. It puts the six levels on each side of the gap 0.80 eV further apart, on average, than r²SCAN does.", "The cells' own indices are 2.524, 2.800.", "These cells' mean spectrum absorbs at the index's wavelength (α is about 30,000 cm⁻¹), so that figure is the real part."]}, "run_times": ["melt and quenches on learned NEPs in LAMMPS, and an anneal on PET-MAD-S 1.6, 6 runs (108 to 109 atoms): 4,833 to 7,105 s each on 4 vCPUs (AMD EPYC, Intel Xeon).", "r²SCAN+rVV10 relaxation in VASP, 6 runs (108 to 109 atoms): 383 to 796 s each on 16 vCPUs (AMD EPYC, Intel Xeon).", "r²SCAN response to a field in VASP, 3 runs (108 atoms): 406 to 604 s each on 16 vCPUs (AMD EPYC).", "r²SCAN+rVV10 force constants in VASP (108 atoms): 702 s on 16 vCPUs (AMD EPYC).", "r²SCAN+rVV10 elastic constants in VASP, 4 runs (108 to 109 atoms): 422 to 1,240 s each on 16 vCPUs (AMD EPYC, Intel Xeon).", "HSE06 levels in VASP, 4 runs (108 to 109 atoms): 52 to 80 s each on 16 vCPUs (AMD EPYC, Intel Xeon).", "r²SCAN optical spectrum in VASP, 4 runs (108 to 109 atoms): 180 to 282 s each on 16 vCPUs (AMD EPYC, Intel Xeon).", "r²SCAN response to a field in VASP, with no result: 49 s on 16 vCPUs (Intel Xeon).", "r²SCAN+rVV10 force constants in VASP, with no result, 2 runs: 269 to 414 s each on 16 vCPUs (AMD EPYC, Intel Xeon).", "r²SCAN+rVV10 elastic constants in VASP, with no result, 2 runs: 392 to 576 s each on 16 vCPUs (AMD EPYC, Intel Xeon)."]}